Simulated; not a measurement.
{"formula": "Re2C", "space_group": "P6_3/mmc", "property": "the elastic constants, and the bulk, shear and Young's moduli", "method": {"name": "small strains, starting from the crystal as relaxed in revPBE", "program": "our DFT code", "run_in": "revPBE", "as_run": ["Our DFT code strained the relaxed crystal, in revPBE."], "in_general": "The cell is strained slightly along each independent direction, its atoms are relaxed, and the elastic constants are read from the stresses, in the ground state's own method and magnetic order. The moduli are Hill's means for a dense polycrystal at 0 K. They say how a perfect crystal gives at first, and nothing of when it yields or breaks. Our DFT code, VASP or ABINIT gives the forces and stresses, and our own scripts fit the constants to them. Outside our DFT code they also relax the atoms, and they correct VASP's stress for its cutoff."}, "notes": ["Our DFT code strained the relaxed crystal, in revPBE."], "structure": {"cell": {"a": 2.865, "c": 9.92}, "sites": [["Re", "4f", "1/3", "2/3", 0.6085], ["C", "2c", "1/3", "2/3", 0.25]], "relaxed_in": "revPBE", "starting_structure": "a calculated one from the Materials Project"}, "values": {"bulk_modulus_in_GPa": 393, "shear_modulus_in_GPa": 261, "Young's_modulus_in_GPa": 641}, "notes_on_the_results": {"notes": ["Elastic constants in GPa (atoms relaxed under strains of about 2%, x along a and y in the plane of a and b): C₁₁ = 711, C₁₂ = 216, C₁₃ = 195, C₃₃ = 917, C₄₄ = 245.", "A polycrystal, by Hill's mean: bulk modulus 393 GPa, shear modulus 261 GPa, Young's modulus 641 GPa, Poisson's ratio 0.23."]}, "run_times": {"this_calculation": ["Our DFT code, revPBE relaxation in a fixed cell for the elastic constants, 4 runs (6 atoms, 4,032 k-points): from 5 s (3 steps) to 57 s (5 steps) on 16 vCPUs, summing to 97 s."]}}